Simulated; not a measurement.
{"formula": "Ni2IrS4", "space_group": "Imma", "property": "plasma frequency and Fermi velocity", "method": {"name": "r²SCAN", "program": "The DFT code and BoltzTraP2 26.3.1", "known_error": "In our tests on 28 metals, its plasma frequencies missed the measured ones by 13% in the median and were mostly too high, most of all in the magnets Fe and FeSn, at 1.7 and 2.6 times the measured."}, "notes": ["BoltzTraP2 interpolated the bands from 428 irreducible k-points. The sums over the Fermi surface are at 300 K, without spin–orbit coupling. The plasma frequency is Drude's, unscreened. All electrons are taken to have one mean free path λ, which isn't calculated. Correlations that make electrons heavier are left out.", "These are the figures of the magnetic order that is given, and can change much with that order.", "The remaining notes are on the crystal's structure and ground state.", "Without a U, r²SCAN can turn an insulating sulfide or selenide with moments into a metal, as r²SCAN did GaV₄S₈ in our tests, though most such metals had no gap in HSE06 either.", "r²SCAN can give a metal moments that are too large, or that the real one lacks, and can choose the wrong order."], "caution": "The crystal's structure or ground state is in some doubt; see the notes after the results.", "values": {"plasma_frequency_eV": 2.3, "rms_fermi_velocity_1e5_m_per_s": 2.23, "resistivity_times_mean_free_path_1e-16_ohm_m2": 24.7, "lowest_plasma_frequency_eV": 2.0, "highest_plasma_frequency_eV": 2.73, "resistivity_times_mean_free_path_along_best_axis_1e-16_ohm_m2": 17.8, "resistivity_times_mean_free_path_along_worst_axis_1e-16_ohm_m2": 30.7, "spin_polarisation_of_current_percent": -60}, "structure": {"cell": {"a": 6.707, "b": 6.888, "c": 9.571}, "sites": [["Ni", "4c", 0.25, 0.25, 0.25], ["Ni", "4e", 0, 0.25, 0.6282], ["Ir", "4a", 0, 0, 0], ["S", "8h", 0, 0.0157, 0.2461], ["S", "8i", 0.2378, 0.25, 0.0093]], "relaxed_in": "r²SCAN", "starting_structure": "a calculated one from the Alexandria database"}, "ground_state": {"method": "r²SCAN", "program": "dft", "energy_above_hull_meV_per_atom": 6, "magnetic_order": "ferrimagnetic", "kind_of_order_is_decided_in_this_method": false}, "notes_on_the_results": {"notes": ["The plasma frequency is 2.73 eV along b, 2.12 along a and 2.00 along c, with a root mean square of 2.30.", "The resistivity times λ is 17.8 × 10⁻¹⁶ Ω m² along b, 30.3 along a and 30.7 along c, with a harmonic mean of 24.7.", "The mean plasma frequency is 1.03 eV for the majority spin and 2.06 eV for the minority spin, which add in squares. In these sums the two spins have 0.34 and 0.30 states per eV and atom, with root-mean-square velocities of 1.37 and 2.91 × 10⁵ m/s. With one relaxation time, the current's spin polarisation is 60%, in favour of the minority spin.", "The remaining notes are on the crystal's structure and ground state.", "The magnetic order is undecided, since the lowest states are too close to rank with confidence."]}, "run_times": {"this_property": ["r²SCAN single point with band energies, 5 runs (14 atoms, 8×8×8 k-mesh, spin-polarised): from 32 s (bands at 64 k-points) to 59 s (bands at 320 k-points) on 16 vCPUs (AMD EPYC), summing to 3.3 min.", "BoltzTraP2, band interpolation and Boltzmann transport, 3 runs (14 atoms): from 4 s (13 bands, 64 irreducible k-points) to 5 s (14 bands, 428 irreducible k-points) on 4 vCPUs (Intel Xeon), summing to 13 s.", "Together these used 54 vCPU-minutes."]}}